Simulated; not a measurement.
{"formula": "Sr2CaF6", "space_group": "Immm", "property": "electronic permittivity and Born charges", "method": {"name": "HSE06 perturbation theory, with the ions held, on the structure from r²SCAN", "program": "dft", "known_error": "In our tests of HSE06 on 19 crystals without moments, the electronic permittivity was typically 2% from the measured one, and at worst 35% too low."}, "notes": ["The indices and the reflectance, at normal incidence, hold well below the gap and above the vibrations, and the polarisability is by Clausius and Mossotti's relation. A single permittivity is a mean over directions, and the single index and the reflectance follow from the mean electronic permittivity. The principal indices are listed lowest first, and the birefringence is their spread.", "Tensors have x along a and y in the plane of a and b, and a Born tensor is that of the atom at its site's listed position, with a row for each direction of the field. An element's sites are numbered in the structure's order.", "The structure's stability wasn't tested in HSE06.", "The remaining notes are on the crystal's structure and ground state.", "The gap of a halide in r²SCAN is typically 25 to 35% too narrow, by our tests."], "values": {"electronic_permittivity": 2.11, "refractive_index": 1.45, "principal_refractive_indices": [1.451, 1.452, 1.453], "birefringence": 0.001, "reflectance_below_the_gap": 0.034, "electronic_polarisability_Å3_per_formula_unit": 8.84, "electronic_permittivity_tensor": [[2.11, 0, 0], [0, 2.11, 0], [0, 0, 2.11]], "born_charges_e": [{"site": "Sr", "mean": 2.39, "tensor": [[2.39, 0, 0], [0, 2.4, 0], [0, 0, 2.39]]}, {"site": "Ca", "mean": 2.34, "tensor": [[2.33, 0, 0], [0, 2.34, 0], [0, 0, 2.36]]}, {"site": "F1", "mean": -1.18, "tensor": [[-1.16, 0, 0], [0, -1.19, 0], [0, 0, -1.2]]}, {"site": "F2", "mean": -1.19, "tensor": [[-1.2, 0, 0], [0, -1.19, 0], [0, 0, -1.18]]}]}, "structure": {"cell": {"a": 4.017, "b": 5.687, "c": 12.008}, "sites": [["Sr", "4i", 0, 0, 0.335], ["Ca", "2a", 0, 0, 0], ["F", "4h", 0, 0.2637, 0.5], ["F", "8l", 0, 0.243, 0.161]], "relaxed_in": "r²SCAN", "starting_structure": "a calculated one, made by putting other elements into a structure from the Materials Project or the Crystallography Open Database and relaxing it with the learned potential PET-OMat"}, "ground_state": {"method": "r²SCAN", "program": "dft", "energy_above_hull_meV_per_atom": 12, "magnetic_order": "none"}, "run_times": {"this_property": ["HSE06 single point (9 atoms, 24 k-points): 6 s on 16 vCPUs (AMD EPYC).", "HSE06 DFPT permittivity and Born charges with their ground state (9 atoms, 24 k-points, further k-points of its own for the field's response): 23 s on 16 vCPUs (AMD EPYC).", "Together these used 7.7 vCPU-minutes."]}}